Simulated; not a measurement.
{"formula": "Zr3SeCl7", "space_group": "P3m1", "property": "relaxed structure and formation energy", "method": {"name": "r²SCAN+rVV10", "program": "dft", "known_error": "On layered crystals in our tests, it missed measured formation enthalpies by 0.08 eV per atom and volumes by 1.9% on average. Its competing phases and elements may have used any of our builds. Put on one zero, their energies agreed within 0.13 meV per atom in nine of ten, but about one magnetic run in fifty ended in another state."}, "notes": ["A learned potential took the relaxation's first steps, and DFT finished it. No distortion of lower symmetry was looked for, except any that an order of spins or orbitals brings, so the crystal may be unstable against one.", "The hull is built from a list of measured and predicted phases of these elements, in the same method. Most of those were relaxed by a learned potential and then loosely by DFT, which in a few left the potential's cell as it was.", "In our tests the cohesive energies of 22 transition metals missed by 0.4 eV per atom on average, and a compound carries its elements' errors in proportion.", "A label such as Cl1 counts that element's sites, in the structure's order.", "Our list of phases has no other structure of this formula, so none was compared.", "Its gap is called direct or indirect in the zone of the magnetic cell, which is twice as large as the crystal's primitive cell and folds its bands.", "Without a U, the gap in r²SCAN+rVV10 of a compound with moments on an open d shell can be several times too narrow.", "r²SCAN+rVV10 can choose the wrong magnetic order, or give one to a crystal that really has none."], "caution": "Some of these results are doubtful; see the notes after them.", "values": {"formation_energy_eV_per_atom": -2.038, "energy_above_hull_meV_per_atom": 3, "cohesive_energy_eV_per_atom": 4.75, "band_gap_eV": 0.71, "gap_is_direct": false, "least_direct_gap_eV": 0.82, "density_g_per_cm3": 3.56, "volume_Å3_per_atom": 25.47, "magnetic_order": "antiferromagnetic", "kind_of_order_is_decided_in_this_method": true, "net_moment_μB_per_formula_unit": 0.0, "dimensions_of_bonding": 2, "is_polar": true, "nearest_neighbours_Å": {"Zr–Cl": 2.53, "Zr–Se": 2.62}, "neighbours": {"Zr": "5 Cl (2 at 2.53, 2 at 2.57 and 1 at 2.71 Å), 1 Se at 2.62 Å and 2 Zr at 3.26 Å [ZrCl₅Se octahedron, angles 82 to 101°]", "Se": "3 Zr at 2.62 Å", "Cl1": "3 Zr at 2.71 Å", "Cl2": "2 Zr at 2.57 Å (101° apart)", "Cl3": "2 Zr at 2.53 Å (80° apart)"}, "lowest_mixture_of_other_formulas": [{"formula": "ZrCl4", "space_group": "P2/c", "share_of_atoms": 0.682, "formation_energy_eV_per_atom": -2.161, "structure_is_from": "the Materials Project"}, {"formula": "ZrSe", "space_group": "P-6m2", "share_of_atoms": 0.182, "formation_energy_eV_per_atom": -1.592, "structure_is_from": "the Materials Project"}, {"formula": "ZrCl2", "space_group": "R3m", "share_of_atoms": 0.136, "formation_energy_eV_per_atom": -2.04, "structure_is_from": "the Materials Project"}], "energy_above_that_mixture_meV_per_atom": 3}, "structure": {"cell": {"a": 7.231, "c": 6.188}, "sites": [["Zr", "3d", 0.1503, 0.8497, 0], ["Se", "1a", 0, 0, 0.2941], ["Cl", "1b", "1/3", "2/3", 0.7649], ["Cl", "3d", 0.4973, 0.5027, 0.2202], ["Cl", "3d", 0.8324, 0.1676, 0.7501]], "relaxed_in": "r²SCAN+rVV10", "before_relaxation": {"source": "a calculated one from the Alexandria database", "space_group": "P3m1", "cell": {"a": 7.375, "c": 6.924}, "sites": [["Zr", "3d", 0.1495, 0.8505, 0], ["Se", "1a", 0, 0, 0.2652], ["Cl", "1b", "1/3", "2/3", 0.7928], ["Cl", "3d", 0.4959, 0.5041, 0.1916], ["Cl", "3d", 0.8373, 0.1627, 0.7725]]}}, "notes_on_the_results": {"notes": ["Through its 1 Se and 5 Cl, Zr shares edges with 4 Zr.", "The strongest bonds, judged by their lengths, form layers, and the shortest contact between those is Se–Cl at 3.52 Å.", "The formation energy is relative to ω-Zr (lower in r²SCAN+rVV10 than its usual form), trigonal Se and Cl₂ molecules.", "In its magnetic order, a distortion shifts atoms by up to 0.01 Å, which is averaged out in the structure that is given."]}, "run_times": {"relaxation_and_ground_state": ["The learned potential PET-MAD, first guess at the structure, which DFT may not use (11 atoms): 8 s on 4 vCPUs (AMD EPYC).", "r²SCAN+rVV10 single point, 4 runs (11 atoms): from 8 s (80 k-points, light settings) to 15 s (48 k-points, spin-polarised) on 4 vCPUs (Intel Xeon), summing to 49 s.", "r²SCAN+rVV10 single point, 9 runs (spin-polarised): from 8 s (22 atoms, 48 k-points, light settings) to 19 s (22 atoms, 72 k-points, light settings) on 16 vCPUs, summing to 1.8 min.", "r²SCAN+rVV10 relaxation, 5 runs (spin-polarised): from 12 s (11 atoms, 150 k-points, 2 steps) to 42 s (22 atoms, 90 k-points, 2 steps) on 16 vCPUs, summing to 1.8 min.", "r²SCAN+rVV10 single point, 7 runs (spin-polarised, light settings): from 49 s to 2.3 min (both of those: 22 atoms, 48 k-points) on 16 vCPUs, summing to 13 min.", "r²SCAN+rVV10 single point with band energies, 2 runs (22 atoms, 90 k-points, spin-polarised): 86 s (bands at 45 k-points) and 88 s (bands at 104 k-points) on 16 vCPUs (AMD EPYC).", "Together these used 5.2 vCPU-hours."]}}